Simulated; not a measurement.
{"formula": "MgFe2O4", "space_group": "Imma", "property": "the band gap in LAK, TASK, mTASK or HLE17, semilocal stand-ins for a hybrid", "method": {"name": "a meta-GGA made for gaps, starting from the crystal as relaxed in r²SCAN+U (U = 2.5 eV on Fe)", "program": "VASP 6.6.1", "settings": {"functional": "mTASK"}, "run_in": "mTASK", "in_general": "Each meta-GGA is self-consistent on the ground state's structure and magnetic order, without spin–orbit coupling. In our tests against measured gaps, mean errors for s–p semiconductors and wide-gap insulators were: TASK +0.1 and −0.5 eV, mTASK +0.4 and +0.5, LAK −0.2 and −2.4, HLE17 −0.3 and −1.7, and r²SCAN −0.6 and −2.5. All were low for oxides with empty d shells, and TASK averaged −0.7 in oxides and fluorides. VASP gives the levels, and our own scripts find the band edges. Any check in GPAW calls Libxc through a wrapper of our own for LAK and HLE17, and makes some of its PAW files afresh.", "caveats": ["The real crystal is a cubic spinel that is mostly inverse, with Mg and Fe mixed on the octahedral sites. This is an ordered model of the wholly inverse one, in Imma, whose a and b axes lie at 45° to the cube's."]}, "values": {"band_gap_in_mTASK_in_eV": 2.13, "excess_of_the_least_direct_gap_over_the_band_gap_in_mTASK_in_eV": 0.5}, "structure": {"cell": {"a": 5.928, "b": 5.93, "c": 8.367}, "sites": [["Mg", "4a", 0, 0, 0], ["Fe", "4c", 0.25, 0.25, 0.25], ["Fe", "4e", 0, 0.25, 0.6194], ["O", "8h", 0, 0.0133, 0.2483], ["O", "8i", 0.2406, 0.25, 0.0117]], "relaxed_in": "r²SCAN+U (U = 2.5 eV on Fe)", "starting_structure": "a guess, made by putting its elements into the structure of NiFe2O4 from the Materials Project"}, "notes_on_the_results": {"notes": ["Band gap in mTASK, by VASP, on the structure and in the magnetic order that r²SCAN+U gave: 2.13 eV, from the top of the valence bands at Γ in the spin of the positive moments to the bottom of the conduction bands at Γ in the other. The least direct gap within one spin is 2.63 eV, at Γ.", "Band gap in r²SCAN+U itself, by our DFT code in the ground state: 1.83 eV, from the top of the valence bands at Γ in the spin of the positive moments to the bottom of the conduction bands at Γ in the other.", "Moments within atomic spheres in mTASK: Fe 3.87 to 4.02 μB (r²SCAN+U has 3.78 to 3.94)."]}, "run_times": {"this_calculation": ["VASP, mTASK ground state and band-edge search, including its r²SCAN start (14 atoms, 4×4×4 k-mesh, spin-polarised): 23 min on 16 vCPUs (AMD EPYC)."]}}